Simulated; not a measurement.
{"formula": "InGa4", "space_group": "I4/mmm", "property": "relaxed structure and formation energy", "method": {"name": "r²SCAN", "program": "dft", "known_error": "On alloys and other crystals with few anions or none in our tests, it missed measured formation enthalpies by 0.05 eV per atom and volumes by 1.5% on average. Its competing phases and elements may have used any of our builds. Put on one zero, their energies agreed within 0.13 meV per atom in nine of ten, but about one magnetic run in fifty ended in another state."}, "notes": ["The hull is built from a list of measured and predicted phases of these elements, in the same method. Most of those were relaxed by a learned potential and then loosely by DFT, which in a few left the potential's cell as it was.", "The states at the Fermi level are averaged over about 0.1 eV.", "A label such as Ga1 counts that element's sites, in the structure's order.", "The formation energy is relative to tetragonal In and α-Ga."], "structure": {"cell": {"a": 4.253, "c": 11.28}, "sites": [["In", "2a", 0, 0, 0], ["Ga", "4d", 0, 0.5, 0.25], ["Ga", "4e", 0, 0, 0.3896]], "relaxed_in": "r²SCAN", "before_relaxation": {"source": "a calculated one from the Alexandria database", "space_group": "Fmmm", "cell": {"a": 6.036, "b": 6.304, "c": 11.261}, "sites": [["In", "4a", 0, 0, 0], ["Ga", "8f", 0.25, 0.25, 0.25], ["Ga", "8i", 0, 0, 0.3883]]}}, "values": {"formation_energy_eV_per_atom": 0.051, "energy_above_hull_meV_per_atom": 51, "cohesive_energy_eV_per_atom": 2.7, "band_gap_eV": 0.0, "states_at_fermi_level_per_eV_per_atom": 0.34, "unenhanced_sommerfeld_coefficient_mJ_per_K2_per_mol_of_atoms": 0.81, "density_g_per_cm3": 6.41, "volume_Å3_per_atom": 20.4, "magnetic_order": "none", "dimensions_of_bonding": 3, "is_polar": false, "nearest_neighbours_Å": {"Ga–Ga": 2.49, "In–Ga": 3.25}, "neighbours": {"In": "16 Ga (8 at 3.25 and 8 at 3.53 Å)", "Ga1": "8 Ga (4 at 2.65 and 4 at 3.01 Å) and 4 In at 3.53 Å [distorted cuboctahedron]", "Ga2": "5 Ga (1 at 2.49 and 4 at 2.65 Å) and 4 In at 3.25 Å"}, "lowest_mixture_of_other_formulas": [{"formula": "Ga", "share_of_atoms": 0.8}, {"formula": "In", "share_of_atoms": 0.2}], "energy_above_that_mixture_meV_per_atom": 51}, "notes_on_the_results": {"notes": ["DFT reaches this structure both by itself and after a learned potential has taken the relaxation's first steps. No distortion of lower symmetry was looked for, except any that an order of spins or orbitals brings, so the crystal may be unstable against one.", "The crystal's relaxation began in space group Fmmm with 5 atoms in the primitive cell, and ended within 0.03 Å of the higher symmetry of space group I4/mmm.", "Another structure of this formula, one from Alexandria in space group Fmmm, lies 3 meV per atom above the crystal, which counts as a tie, and has nearly the same volume.", "No moments survive from a start with parallel spins."]}, "run_times": {"relaxation_and_ground_state": ["The learned potential PET-MAD, first guess at the structure, which DFT may not use (5 atoms): 16 s on 4 vCPUs (AMD EPYC).", "r²SCAN single point, 4 runs (5 atoms): from 6 s (288 k-points, light settings) to 9 s (96 k-points, spin-polarised) on 4 vCPUs (AMD EPYC), summing to 31 s.", "r²SCAN relaxation, 5 runs (5 atoms): from 11 s (144 k-points, 6 steps) to 27 s (400 k-points, 12 steps) on 4 vCPUs (AMD EPYC), summing to 1.8 min.", "r²SCAN single point with band energies (5 atoms, 512 k-points, bands at 187 k-points): 21 s on 4 vCPUs (AMD EPYC).", "Together these used 12 vCPU-minutes."]}}